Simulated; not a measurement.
{"formula": "Mg3NbPt12", "space_group": "P4/mmm", "property": "Bader charges", "method": {"name": "r²SCAN, with Bader's analysis of the density", "program": "our DFT code", "known_error": "In our tests on over 100 crystals, our DFT code's and VASP's mean charges of an element differed by 0.01 e in the median, and by about 0.3 e at most, in perchlorates, where our DFT code's match a calculation with all the electrons."}, "notes": ["Sites are numbered by element in the order of the structure's list, and are given only where an element's atoms differ by 0.05 e or more.", "A Bader charge is not an oxidation state: in a salt it's usually smaller, and in an alloy it also counts how the atoms share the space.", "Our own script averages the atoms' charges, and gives any maximum of the density on a bond between two like atoms of a non-metal or metalloid to those atoms.", "Electrons between the atoms, as in an electride, count as an atom's unless the density has a maximum there.", "The values leave out spin–orbit coupling."], "structure": {"cell": {"a": 3.942, "c": 15.728}, "sites": [["Mg", "1a", 0, 0, 0], ["Mg", "2g", 0, 0, 0.2467], ["Nb", "1b", 0, 0, 0.5], ["Pt", "1c", 0.5, 0.5, 0], ["Pt", "1d", 0.5, 0.5, 0.5], ["Pt", "2h", 0.5, 0.5, 0.2498], ["Pt", "4i", 0, 0.5, 0.1244], ["Pt", "4i", 0, 0.5, 0.3764]], "relaxed_in": "r²SCAN", "starting_structure": "a calculated one from the Alexandria database"}, "values": {"mean_charges_e": {"Mg": 1.66, "Nb": 1.75, "Pt": -0.56}, "charges_of_unlike_sites_e": {"Pt1": -0.53, "Pt2": -0.53, "Pt3": -0.59, "Pt4": -0.56, "Pt5": -0.55}, "mean_basin_volumes_Å3": {"Mg": 4.9, "Nb": 11.3, "Pt": 18.2}}, "ground_state": {"method": "r²SCAN", "program": "our DFT code", "energy_above_hull_meV_per_atom": 2, "magnetic_order": "none"}, "run_times": {"this_property": ["Our DFT code, r²SCAN single point with Bader charges (16 atoms, 864 k-points): 17 s on 16 vCPUs (AMD EPYC)."]}}